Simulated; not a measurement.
{"material": "amorphous SiTiO₄ on 3C-SiC", "family": "amorphous insulators on silicon, germanium and other cubic channels", "design": {"channel": "3C-SiC", "host": "Si", "guest": "Ti", "share": 0.5, "nitrogen": 0}, "what": "one cell of amorphous SiTiO₄", "formula": "Ti18O72Si18", "method": "Quenched from the melt with the learned potential PET-MAD, which also gave the vibrations, and relaxed with its cell in r²SCAN (our DFT code). The gap with vibrations is from one snapshot, so its difference from the gap at rest is noisy. A gap is at Γ. It passes over one filled level for every 20 anions, and up to as many empty ones that are spread over fewer than ten atoms. The optical permittivity is from r²SCAN in VASP.", "check_against_measurements": {"summary": "This method failed its check, against internal photoemission from one group on 12 channels and photoemission from seven groups on silicon. Between channels, a change in the insulator's conduction edge over the channel's valence edge was 0.68 eV off (root mean square), where 0.5 was allowed and predicting no change gives 0.70. A change of insulator was 0.69 eV off for electrons, against 0.64, and 0.87 for holes, against 0.92. Without silica, both were about twice as far off as predicting no change. Against internal photoemission, the conduction edges of insulators other than silica lay 0.5 eV too low on silicon, on average, and 0.5 eV too high on germanium. Barriers for holes were 0.7 eV too high on average, and Al₂O₃'s and HfO₂'s on silicon 0.9 to 2.3 eV too high. Nine of the alloy channels weren't compared, SiGe among them. The channel's gap, which the barrier for electrons subtracts, is unchecked, as are the density, the permittivity and the bonds.", "properties": {}}, "caveats": ["By our own rule, a cell is partly crystallised if its cations' strongest Bragg peak is over half a perfect crystal's. Glassy ones have 0.15 to 0.4 of it, and some lie between.", "The hybrid's gaps of these glasses can miss those of real films by about 2 eV either way. Silica's is 9.9 eV against a measured 8.9 (Afanas'ev and Stesmans, 2000)."], "quench_ps": 13.8, "partly_crystallised": false, "density_g_cm3": 2.256, "optical_permittivity_zz": 2.708, "gap_ev": {"r2scan": 4.262, "hse06": 5.479, "dielectric_dependent_pbe0": 7.51, "dielectric_dependent_pbe0_with_vibrations": 7.221}, "cations": {"Si": {"anions_around": 4.0, "median_bond_angstrom": 1.626}, "Ti": {"anions_around": 4.278, "median_bond_angstrom": 1.817}}, "largest_force_left_ev_angstrom": 0.063, "structure_from_learned_potential": {"lattice_angstrom": [[12.212, 0.0, 0.0], [0.0, 12.212, 0.0], [0.0, 0.0, 12.212]], "sites_fractional": [["Si", 0.5392, 0.172, 0.4263], ["O", 0.7638, 0.7257, 0.9046], ["O", 0.8576, 0.7673, 0.6569], ["Si", 0.9369, 0.321, 0.8003], ["O", 0.8857, 0.0289, 0.3451], ["O", 0.0194, 0.2494, 0.2388], ["O", 0.9311, 0.5568, 0.2876], ["Ti", 0.3378, 0.6664, 0.5058], ["O", 0.5815, 0.29, 0.4699], ["O", 0.1347, 0.4259, 0.3082], ["O", 0.4844, 0.0958, 0.5196], ["O", 0.2352, 0.4246, 0.9219], ["O", 0.2647, 0.2254, 0.5378], ["O", 0.8437, 0.3879, 0.1577], ["Ti", 0.6669, 0.211, 0.0814], ["Si", 0.1885, 0.3158, 0.8592], ["Ti", 0.0396, 0.6611, 0.912], ["O", 0.8628, 0.2091, 0.7978], ["Si", 0.6552, 0.855, 0.1326], ["Ti", 0.4276, 0.2623, 0.2111], ["O", 0.4564, 0.2548, 0.8891], ["Si", 0.3671, 0.1773, 0.9533], ["Ti", 0.808, 0.8973, 0.6045], ["O", 0.05, 0.8858, 0.3934], ["O", 0.612, 0.1024, 0.999], ["O", 0.6034, 0.1445, 0.7659], ["O", 0.6148, 0.3529, 0.7703], ["Ti", 0.0406, 0.5164, 0.3769], ["O", 0.855, 0.4114, 0.8541], ["O", 0.8151, 0.2818, 0.3662], ["O", 0.1682, 0.3497, 0.1179], ["O", 0.0761, 0.0947, 0.4393], ["Si", 0.1962, 0.7515, 0.7128], ["Si", 0.6019, 0.6472, 0.2679], ["O", 0.5585, 0.8978, 0.0519], ["Ti", 0.5476, 0.9865, 0.9341], ["O", 0.9631, 0.3616, 0.6765], ["O", 0.9615, 0.7698, 0.9802], ["O", 0.4813, 0.5972, 0.2558], ["Ti", 0.1191, 0.7817, 0.4748], ["Si", 0.8352, 0.7455, 0.0139], ["O", 0.3779, 0.9362, 0.6101], ["Si", 0.5254, 0.2541, 0.7745], ["Ti", 0.7528, 0.1351, 0.7265], ["Ti", 0.3429, 0.9717, 0.7505], ["Ti", 0.7309, 0.2846, 0.4871], ["O", 0.0543, 0.3097, 0.8624], ["Si", 0.8663, 0.6428, 0.7019], ["O", 0.2452, 0.8651, 0.764], ["O", 0.9868, 0.4212, 0.4749], ["Ti", 0.7067, 0.41, 0.8745], ["Ti", 0.7383, 0.9983, 0.3509], ["Si", 0.3056, 0.2289, 0.6651], ["O", 0.6923, 0.5509, 0.2548], ["Ti", 0.8238, 0.5314, 0.1903], ["O", 0.2897, 0.107, 0.7161], ["O", 0.7871, 0.1651, 0.158], ["O", 0.449, 0.1755, 0.3303], ["O", 0.6573, 0.9203, 0.8533], ["O", 0.4729, 0.9031, 0.7978], ["O", 0.9445, 0.6229, 0.8072], ["O", 0.266, 0.7836, 0.4514], ["O", 0.8358, 0.6311, 0.0823], ["O", 0.3017, 0.0238, 0.4249], ["O", 0.1522, 0.6942, 0.824], ["O", 0.7615, 0.1796, 0.5881], ["O", 0.6477, 0.5412, 0.9156], ["O", 0.2249, 0.2262, 0.2946], ["O", 0.6257, 0.7112, 0.3824], ["O", 0.2746, 0.6669, 0.644], ["Ti", 0.8717, 0.263, 0.2321], ["O", 0.9131, 0.5668, 0.6053], ["O", 0.5774, 0.7186, 0.8038], ["O", 0.6722, 0.9382, 0.2351], ["O", 0.0867, 0.565, 0.0173], ["O", 0.6564, 0.1168, 0.388], ["O", 0.1033, 0.7883, 0.6231], ["O", 0.3962, 0.051, 0.9136], ["O", 0.6938, 0.3198, 0.9859], ["O", 0.289, 0.5504, 0.1614], ["O", 0.4904, 0.9024, 0.4299], ["O", 0.7935, 0.9955, 0.7122], ["O", 0.2426, 0.2093, 0.9188], ["O", 0.7271, 0.8999, 0.4647], ["O", 0.6174, 0.735, 0.1707], ["O", 0.6343, 0.8476, 0.64], ["Si", 0.5892, 0.8455, 0.7661], ["Si", 0.6799, 0.6457, 0.8426], ["O", 0.393, 0.3978, 0.2592], ["O", 0.7439, 0.5995, 0.7345], ["O", 0.5696, 0.2717, 0.1745], ["O", 0.9258, 0.9648, 0.5437], ["Si", 0.9855, 0.9969, 0.429], ["O", 0.7846, 0.403, 0.5572], ["Si", 0.41, 0.9879, 0.494], ["Si", 0.1361, 0.3111, 0.2405], ["Ti", 0.2163, 0.1444, 0.4233], ["Si", 0.9108, 0.4367, 0.5814], ["O", 0.476, 0.7053, 0.5373], ["O", 0.3263, 0.5643, 0.392], ["O", 0.7767, 0.8444, 0.0789], ["O", 0.0895, 0.644, 0.4341], ["Si", 0.3683, 0.5288, 0.2688], ["O", 0.3782, 0.1979, 0.0841], ["O", 0.229, 0.3144, 0.7322], ["Ti", 0.5795, 0.8013, 0.4906], ["Ti", 0.2017, 0.4803, 0.0574], ["O", 0.4343, 0.2638, 0.6777]]}, "structure_after_r2scan": {"lattice_angstrom": [[12.141, 0.062, -0.344], [0.062, 12.547, -0.226], [-0.344, -0.226, 12.188]], "sites_fractional": [["Si", 0.5377, 0.1664, 0.4192], ["O", 0.7664, 0.7205, 0.9099], ["O", 0.8577, 0.7679, 0.6607], ["Si", 0.9328, 0.3271, 0.8018], ["O", 0.8771, 0.0087, 0.3454], ["O", 0.0133, 0.2613, 0.2402], ["O", 0.9462, 0.5616, 0.2979], ["Ti", 0.3374, 0.6674, 0.5119], ["O", 0.5793, 0.2831, 0.4648], ["O", 0.1432, 0.4204, 0.3236], ["O", 0.4841, 0.0969, 0.511], ["O", 0.2394, 0.417, 0.9288], ["O", 0.2478, 0.2196, 0.5348], ["O", 0.837, 0.3992, 0.1625], ["Ti", 0.6647, 0.217, 0.0722], ["Si", 0.1881, 0.3132, 0.8596], ["Ti", 0.0475, 0.6699, 0.9141], ["O", 0.8625, 0.2163, 0.7947], ["Si", 0.6523, 0.8441, 0.1338], ["Ti", 0.4414, 0.2659, 0.2068], ["O", 0.458, 0.2502, 0.8803], ["Si", 0.3728, 0.1772, 0.9447], ["Ti", 0.8112, 0.8973, 0.6096], ["O", 0.0415, 0.8684, 0.3963], ["O", 0.6114, 0.1011, 0.9962], ["O", 0.6065, 0.1519, 0.753], ["O", 0.6056, 0.3558, 0.7661], ["Ti", 0.0505, 0.5099, 0.3923], ["O", 0.8496, 0.4124, 0.859], ["O", 0.8086, 0.2751, 0.3608], ["O", 0.1595, 0.3545, 0.1239], ["O", 0.0695, 0.0775, 0.4347], ["Si", 0.2011, 0.7595, 0.7191], ["Si", 0.6025, 0.649, 0.2673], ["O", 0.5602, 0.892, 0.0469], ["Ti", 0.5515, 0.9814, 0.9344], ["O", 0.9554, 0.3708, 0.6817], ["O", 0.9648, 0.7667, 0.9921], ["O", 0.4873, 0.5882, 0.2531], ["Ti", 0.1193, 0.7729, 0.4804], ["Si", 0.8398, 0.74, 0.0227], ["O", 0.3795, 0.9473, 0.6061], ["Si", 0.5227, 0.2544, 0.7663], ["Ti", 0.7547, 0.1389, 0.7185], ["Ti", 0.3451, 0.9792, 0.7475], ["Ti", 0.7302, 0.2816, 0.482], ["O", 0.0538, 0.3128, 0.8644], ["Si", 0.8653, 0.646, 0.7008], ["O", 0.2503, 0.875, 0.7638], ["O", 0.9847, 0.4201, 0.4801], ["Ti", 0.7002, 0.4125, 0.8739], ["Ti", 0.731, 0.9878, 0.3578], ["Si", 0.2956, 0.2264, 0.6624], ["O", 0.7033, 0.5637, 0.2627], ["Ti", 0.8316, 0.5398, 0.1993], ["O", 0.2858, 0.1096, 0.7134], ["O", 0.7949, 0.1778, 0.1368], ["O", 0.4494, 0.1716, 0.3159], ["O", 0.6639, 0.9195, 0.8569], ["O", 0.4772, 0.9057, 0.7937], ["O", 0.9494, 0.6278, 0.8069], ["O", 0.2652, 0.7824, 0.4582], ["O", 0.8429, 0.63, 0.0892], ["O", 0.2977, 0.0245, 0.4158], ["O", 0.1575, 0.7108, 0.8303], ["O", 0.7666, 0.1803, 0.5816], ["O", 0.6451, 0.5454, 0.9045], ["O", 0.2151, 0.2198, 0.2948], ["O", 0.6208, 0.7177, 0.3822], ["O", 0.2819, 0.6774, 0.653], ["Ti", 0.8661, 0.2747, 0.2284], ["O", 0.9069, 0.568, 0.6035], ["O", 0.5793, 0.7233, 0.7993], ["O", 0.6633, 0.9251, 0.2402], ["O", 0.0912, 0.5679, 0.0108], ["O", 0.6541, 0.1103, 0.3852], ["O", 0.1035, 0.7905, 0.6265], ["O", 0.3998, 0.0524, 0.9061], ["O", 0.6816, 0.3258, 0.9822], ["O", 0.2878, 0.5451, 0.166], ["O", 0.485, 0.9028, 0.4283], ["O", 0.7939, 0.0006, 0.7124], ["O", 0.2446, 0.2081, 0.9143], ["O", 0.7226, 0.8981, 0.4725], ["O", 0.6092, 0.7292, 0.1668], ["O", 0.6359, 0.8489, 0.6418], ["Si", 0.5928, 0.8461, 0.7655], ["Si", 0.6805, 0.6469, 0.8381], ["O", 0.3983, 0.396, 0.2612], ["O", 0.7437, 0.6052, 0.73], ["O", 0.5847, 0.2751, 0.1814], ["O", 0.9272, 0.958, 0.5475], ["Si", 0.9812, 0.9803, 0.4309], ["O", 0.78, 0.4033, 0.5498], ["Si", 0.4076, 0.9913, 0.4894], ["Si", 0.1348, 0.3129, 0.2446], ["Ti", 0.2039, 0.1368, 0.4165], ["Si", 0.9059, 0.4398, 0.5811], ["O", 0.475, 0.7136, 0.5399], ["O", 0.337, 0.5664, 0.3932], ["O", 0.7766, 0.833, 0.0909], ["O", 0.1109, 0.6292, 0.4577], ["Si", 0.3748, 0.5245, 0.2721], ["O", 0.3915, 0.2032, 0.0757], ["O", 0.2225, 0.3116, 0.7323], ["Ti", 0.5753, 0.8051, 0.4916], ["Ti", 0.1983, 0.4764, 0.0597], ["O", 0.425, 0.2618, 0.67]]}, "run_times": ["r²SCAN and HSE06 on the channel's crystal in our DFT code (8 atoms): 9 s on 16 vCPUs (AMD EPYC).", "melt, quench and vibrations of the glass with PET-MAD, 6 runs (108 atoms): 1,523 to 1,794 s each on 4 vCPUs (AMD EPYC).", "r²SCAN relaxation of the glass in our DFT code, 6 runs (108 atoms): 120 to 545 s each on 16 vCPUs (AMD EPYC, Intel Xeon).", "levels of the glass in our DFT code, once with HSE06 and twice with dielectric-dependent PBE0, 6 runs (108 atoms): 301 to 599 s each on 16 vCPUs (AMD EPYC, Intel Xeon).", "melt and quench of the insulator on the channel with PET-MAD, 10 runs (240 atoms): 1,081 to 1,509 s each on 16 vCPUs (AMD EPYC).", "r²SCAN relaxation of the stack in our DFT code, 10 runs (240 atoms): 93 to 221 s each on 16 vCPUs (AMD EPYC, Intel Xeon)."]}